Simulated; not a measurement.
{"step": "Ir(CF3C(O)CC(CF3)O)* → Ir* + CF3C(O)CC(CF3)O*", "face": "Ir(100)", "about": "Part of a network of reactions for the thermal atomic layer deposition of Ir on itself. The slab was cut from the crystal at rev-vdW-DF2's lattice (a = 3.859 Å), and is 7.7 Å thick, with its lowest 60% of atoms held. In rev-vdW-DF2 its surface energy is 22% above that of the lowest face that was tried, (111). In rev-vdW-DF2's tests of this slab with Cl, CO and an adatom, a finer k-mesh than the energies' moved an energy of adsorption by up to 0.009 eV (0.5%), a wider cell (where the site was the same) by 0.02 eV (0.9%), and more held layers by 0.06 eV (3.3%), where the percentages are of those energies' mean size. This face is as it was cut. A real clean Ir(100) takes on a denser, nearly hexagonal top layer, which many adsorbates undo, and which wasn't calculated.", "method": "Plane-wave PAW DFT in our DFT code. rev-vdW-DF2 made the structures and vibrations, from starts that learned potentials proposed, and r²SCAN+rVV10, optB88-vdW and RPBE are single points on those structures. optB88-vdW is close kin to rev-vdW-DF2, so their agreement shows little, and RPBE has no dispersion, so it binds large fragments too weakly. A star marks what is adsorbed. Each fragment is alone in its cell on a clean face, where a film that grows is crowded and rough. Energies are electronic, with no zero-point energy unless they say so. The slab is Ir125, with its lowest 75 atoms held, in a cell of 1.86 nm² by 25 Å, with a dipole correction. Its k-mesh is 2×2 shifted for structures and 3×3 shifted for energies, which are extrapolated from a Gaussian smearing of 0.2 eV. Each energy had a search for lower electronic states. rev-vdW-DF2's also tested for a magnet, and the other methods have spin only where it found one. Wavenumbers are with the slab held still, so by the reduced mass the stretch of a bond to one of its atoms is too low, by up to about half where that atom is much the lighter. Reactants and products are each at their lowest found, and apart, from runs that aren't among those timed here. Atoms count as bonded within 1.22 times the sum of their covalent radii plus 0.1 Å, and hollows of different stacking aren't told apart.", "search": "The learned potential PET-MAD began 32 scans, and refined the lowest, which it also tried at 24 other places. Another learned potential climbed from 32 copies of the lowest tops. DFT tried 1 of the lowest paths, and a lower one may exist. Moves between sites and conformers are taken to be faster than the step. One calculator jumped between all these structures, which is the likely cause of any warning on its trajectory's energy.", "known_errors": ["Against 15 barriers of small molecules on Ru, Rh, Ir and NiAl, derived from measurements (three are those of functionals that match molecular beams, one of them RPBE), the mean absolute error was 0.41 eV (46% of the mean size) in rev-vdW-DF2, 0.50 (55%) in r²SCAN+rVV10, 0.35 (39%) in optB88-vdW and 0.16 (18%) in RPBE. On average rev-vdW-DF2 put the 7 from the gas 0.56 eV (77%) too low, the 5 splittings on the surface 0.29 eV (31%) too low and the 3 recombinations 0.28 eV (22%) too high. In rev-vdW-DF2, 29 differences between them of over 0.2 eV (0.87 on average) were 58% off, and 86% had the right sign. So rev-vdW-DF2 missed our pass mark (0.2 eV and 25%, with differences under 50% off and 85% right in sign). RPBE met it. Trends between faces are barely tested. No measured case had a halogen, a precursor or a large ligand, or was on Mo or a silicide.", "In all 26 whole reactions that were checked against tabulated enthalpies (of metal halides, carbonyls and RuO₄), all four methods put the way from the gaseous precursor to the film too far uphill, by a mean 1.6 to 1.9 eV a molecule (47% to 57% of the mean size). Their spread doesn't show this error, and how it's shared among the steps is unknown.", "A random 162 steps were searched again on PET-MAD alone, about three times as hard and from another seed. In rev-vdW-DF2 its top was over 0.1 eV lower (about 14% of a typical barrier) in 24, and that much higher in 11. Only 10 of the lower ones were converged saddles that lead to the products, and those were at most 0.5 eV lower.", "As a test of the program alone, VASP made r²SCAN+rVV10 single points on the same structures for 1099 steps of smaller fragments without spin. Its barriers differed from our DFT code's by a mean 0.004 eV (0.6% of their mean size), and by at most 0.03."], "outcome": "The top is a saddle that was converged on DFT's forces, with a negative curvature along its mode. DFT relaxations from its two sides gave the structures before and after it. Those could stop at 0.05 eV/Å, so either may be a shelf and no true minimum.", "top_above_the_reactants_eV": {"r²SCAN+rVV10": 1.08, "optB88-vdW": 0.89, "RPBE": 0.82}, "reaction_energy_eV": {"rev-vdW-DF2": 0.0, "r²SCAN+rVV10": -0.06, "optB88-vdW": 0.03, "RPBE": 0.08, "range": "0.14 eV, of values near zero (0.09 eV without RPBE)", "signs": "differ, but only by RPBE's"}, "rates": {"about": "By transition-state theory, at kT/h over the highest in free energy of the top and the two sides, with no tunnelling, diffusion or count of equivalent paths. Where two fragments meet, a constant is per site, and is to be multiplied by both coverages. The adsorbate's atoms vibrate harmonically on a rigid slab, with imaginary modes and those under 50 cm⁻¹ raised to that, which understates the entropy of what is loosely bound.", "°C": [200, 300, 400], "forward": {"rev-vdW-DF2_zero_point_change_to_the_top_eV": -0.01, "rev-vdW-DF2_prefactor_over_the_top_at_300_°C_per_s": "2.8e+13", "log10_rate_constant_per_s": {"rev-vdW-DF2": [3.1, 5.0, 6.3], "r²SCAN+rVV10": [2.0, 4.0, 5.4], "optB88-vdW": [4.0, 5.7, 6.9], "RPBE": [4.8, 6.3, 7.4], "range": [2.8, 2.3, 2.0], "range_without_RPBE": [2.0, 1.7, 1.5]}}, "backward": {"rev-vdW-DF2_zero_point_change_to_the_top_eV": -0.01, "rev-vdW-DF2_prefactor_over_the_top_at_300_°C_per_s": "2.1e+13", "log10_rate_constant_per_s": {"rev-vdW-DF2": [3.0, 4.8, 6.1], "r²SCAN+rVV10": [1.2, 3.3, 4.9], "optB88-vdW": [4.2, 5.8, 7.0], "RPBE": [5.5, 6.9, 7.9], "range": [4.3, 3.6, 3.0], "range_without_RPBE": [3.0, 2.5, 2.1]}}}, "in_rev-vdW-DF2": {"apart": {"Ir(CF3C(O)CC(CF3)O)*": "Ir to 4 Ir; O to 2 Ir; C to 1 Ir; C to 2 Ir", "Ir*": "Ir to 4 Ir", "CF3C(O)CC(CF3)O*": "O to 2 Ir (×2); C to 1 Ir (×2); C to 2 Ir"}, "along_the_path": {"before": {"eV_against_the_top_on_the_structures_mesh": -0.63, "parting_Ir1–O6_Å": 2.05, "bonded": "Ir to 4 Ir; O to 1 Ir; C to 2 Ir"}, "top": {"eV_against_the_top_on_the_structures_mesh": 0.0, "parting_Ir1–O6_Å": 2.9, "bonded": "Ir to 4 Ir; O to 1 Ir; C to 2 Ir"}, "after": {"eV_against_the_top_on_the_structures_mesh": -0.44, "parting_Ir1–O6_Å": 3.33, "bonded": "Ir to 4 Ir; O to 1 Ir; C to 2 Ir; C to 1 Ir; O to 2 Ir"}}, "at_the_top": {"bonds_to_the_slab_Å": {"Ir1–Ir(s)": [2.49, 2.53, 2.56, 2.58], "O2–Ir(s)": [2.12], "C4–Ir(s)": [2.08, 2.13]}, "own_bonds_Å": {"O2–C3": 1.27, "C3–C4": 1.45, "C4–C5": 1.46, "C5–O6": 1.25, "C5–C7": 1.56, "C7–F8": 1.34, "C7–F9": 1.35, "C7–F10": 1.35, "C3–C11": 1.54, "C11–F12": 1.36, "C11–F13": 1.34, "C11–F14": 1.35}, "bader_charge_e": -0.8, "bader_charges_e": {"Ir1": 0.02, "O2": -1.04, "C3": 0.82, "C4": -0.24, "C5": 0.87, "O6": -1.06, "C7": 1.77, "F8": -0.63, "F9": -0.61, "F10": -0.63, "C11": 1.78, "F12": -0.63, "F13": -0.62, "F14": -0.61}, "work_function_eV": {"clean": 5.81, "with_it": 5.75}, "d_band_centre_of_the_bonded_atoms_when_clean_eV": -2.03, "largest_move_of_a_slab_atom_Å": 0.22, "wavenumbers_cm-1": "119i 26 37 42 50 52 72 91 106 110 121 153 154 172 219 234 271 315 390 448 459 468 490 498 575 580 602 648 692 703 761 834 1039 1077 1088 1108 1123 1126 1208 1261 1411 1446", "structure_Å": "Ir1 0.00 0.00 1.70; O2 -3.42 -3.88 2.01; C3 -2.90 -2.78 2.38; C4 -3.00 -1.51 1.70; C5 -3.29 -0.28 2.43; O6 -2.71 0.83 2.32; C7 -4.43 -0.30 3.49; F8 -5.29 0.72 3.30; F9 -3.88 -0.16 4.72; F10 -5.13 -1.46 3.48; C11 -2.08 -2.91 3.68; F12 -1.41 -1.75 3.96; F13 -1.17 -3.89 3.57; F14 -2.88 -3.18 4.72; Ir(s) -1.47 -1.49 0.21; Ir(s) -1.45 1.34 0.07; Ir(s) 1.26 -1.46 0.06; Ir(s) 1.31 1.35 0.07; Ir(s) -4.24 -4.16 0.08; Ir(s) -4.26 -1.39 0.05"}}, "notes": ["Whatever has over nine atoms other than H is in a wider cell than the rest. Each energy is taken against its own cell's clean slab."], "run_times": ["a search for a fragment's poses with the learned potential PET-MAD (139 atoms): 1,815 s on 16 vCPUs (Intel Xeon).", "a search for a step's saddles with the learned potential PET-MAD (139 atoms): 2,556 s on 16 vCPUs (AMD EPYC).", "rev-vdW-DF2 search for a saddle and its ends in our DFT code, with the learned potential PET-MAD choosing the steps, 2 runs (139 atoms): 1,075 to 1,821 s each on 16 vCPUs (AMD EPYC, Intel Xeon).", "rev-vdW-DF2 relaxation of a slab in our DFT code (125 atoms): 186 s on 16 vCPUs (Intel Xeon).", "a run of our DFT code that needed more memory, 2 runs (125 to 139 atoms): 320 to 450 s each on 16 vCPUs (AMD EPYC, Intel Xeon).", "rev-vdW-DF2 single point on a slab in our DFT code, with a search for lower electronic states, 2 runs (125 to 139 atoms): 863 to 1,474 s each on 32 vCPUs (Intel Xeon).", "r²SCAN+rVV10 single point on a slab in our DFT code, with a search for lower electronic states, 2 runs (125 to 139 atoms): 405 to 1,004 s each on 16 vCPUs (AMD EPYC, Intel Xeon).", "optB88-vdW single point on a slab in our DFT code, with a search for lower electronic states, 2 runs (125 to 139 atoms): 155 to 240 s each on 16 vCPUs (AMD EPYC).", "RPBE single point on a slab in our DFT code, with a search for lower electronic states, 2 runs (125 to 139 atoms): 231 to 248 s each on 16 vCPUs (Intel Xeon).", "rev-vdW-DF2 single point on a slab in our DFT code, with a search for lower electronic states (125 atoms): 291 s on 16 vCPUs (Intel Xeon).", "searches for saddles and their ends with a learned potential, and not DFT (139 atoms): 20 s on one shared H100.", "rev-vdW-DF2 force constants of an adsorbate by finite differences in our DFT code, 3 runs (139 atoms): 1,329 to 1,668 s each on 16 vCPUs (AMD EPYC, Intel Xeon)."]}